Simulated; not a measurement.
{"material": "amorphous Co₈₅B₁₅", "nominal_atomic_percent": {"B": 15.0, "Co": 85.0}, "how_its_cells_were_made": "The learned potential PET-OMat-S 1.0 cooled 4 melts of about 100 atoms (starting temperature 2400 to 2700 K) at 67 to 75 K/ps, with its pressure corrected to DFT's, to 45% of their starting temperature, and then to 300 K in a few ps. VASP, in r²SCAN at one k-point, with collinear spin from a ferromagnetic start, then relaxed each glass's atoms and volume at 0 K. So fast a quench leaves more disorder than a real glass has, and the composition may really crystallise or unmix.", "cell": "Number 2 of 4. One cell's values scatter about the glass's.", "atoms_in_the_cell": {"B": 15, "Co": 85}, "structure": {"method": "A learned potential's quench, relaxed in r²SCAN by VASP.", "cubic_cell_side_angstrom": 10.023, "positions_angstrom": {"B": [[7.09, 8.86, 9.15], [6.52, 1.88, 4.49], [1.41, 3.41, 8.48], [7.79, 9.23, 7.51], [9.96, 4.94, 1.28], [5.48, 4.89, 5.46], [0.43, 6.12, 4.19], [4.69, 5.54, 0.17], [8.52, 5.01, 6.07], [4.97, 4.01, 2.53], [3.33, 1.65, 3.78], [7.23, 2.08, 6.16], [3.05, 6.03, 7.26], [6.88, 6.21, 8.33], [1.86, 8.83, 8.11]], "Co": [[9.76, 6.97, 2.37], [8.3, 4.93, 8.11], [2.28, 9.69, 3.73], [3.13, 5.32, 1.53], [8.36, 8.79, 3.61], [4.86, 2.66, 8.49], [9.87, 0.36, 2.78], [8.43, 6.35, 4.45], [7.28, 0.7, 2.95], [6.93, 0.09, 5.54], [1.42, 3.59, 0.73], [8.5, 1.51, 1.0], [5.96, 8.92, 2.34], [4.44, 1.03, 0.21], [8.76, 1.92, 4.51], [6.1, 5.56, 3.73], [4.69, 9.29, 6.14], [6.27, 7.95, 4.56], [4.92, 0.31, 4.09], [2.58, 9.5, 9.83], [2.88, 0.96, 5.62], [9.88, 6.4, 6.42], [6.23, 0.5, 8.02], [0.38, 8.4, 9.64], [2.84, 2.58, 7.28], [1.23, 4.82, 2.92], [3.77, 5.38, 3.92], [2.14, 6.33, 5.33], [1.19, 2.0, 3.91], [0.77, 2.32, 6.27], [4.81, 6.83, 2.1], [2.38, 1.15, 1.84], [8.53, 4.84, 2.72], [8.76, 0.07, 9.08], [4.26, 3.54, 0.62], [9.78, 2.42, 8.94], [2.5, 2.0, 9.52], [8.3, 8.23, 5.88], [8.43, 3.79, 0.44], [8.54, 8.83, 1.19], [2.87, 4.78, 9.0], [6.28, 4.47, 9.29], [2.22, 7.11, 2.89], [7.47, 2.39, 8.58], [6.31, 3.79, 7.0], [3.42, 7.19, 0.09], [6.34, 2.52, 0.59], [0.36, 0.2, 5.26], [8.51, 6.17, 0.4], [6.67, 0.2, 0.55], [4.93, 3.19, 4.36], [9.81, 2.87, 2.34], [4.95, 8.96, 9.54], [1.43, 4.64, 6.91], [1.25, 6.36, 0.64], [3.94, 8.01, 4.09], [6.37, 4.97, 1.45], [3.65, 7.97, 7.88], [0.07, 8.74, 7.18], [1.17, 0.69, 7.94], [6.15, 8.01, 7.51], [0.59, 0.76, 0.45], [7.04, 3.01, 2.74], [8.8, 3.19, 6.72], [9.95, 4.23, 4.81], [2.25, 8.72, 6.07], [3.04, 3.27, 2.68], [5.11, 1.72, 6.28], [4.89, 5.98, 8.21], [3.72, 9.1, 1.85], [0.28, 4.98, 9.1], [1.46, 6.83, 8.11], [4.9, 1.72, 2.31], [2.47, 3.54, 4.99], [6.26, 7.11, 0.04], [7.33, 7.04, 2.33], [8.48, 7.43, 8.39], [8.81, 0.85, 6.88], [0.47, 8.07, 4.47], [6.88, 6.11, 6.29], [1.2, 8.81, 1.74], [3.67, 0.41, 7.9], [7.37, 3.92, 4.86], [4.56, 6.78, 5.93], [3.96, 4.41, 6.54]]}}, "density": {"method": "The volume that VASP's r²SCAN gave after the learned potential's quench.", "known_error": "Against 31 measured amorphous metals it was 3% high on average, and its root-mean-square error in a change was 9%.", "g_per_cm3": 8.53}}